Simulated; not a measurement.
{"formula": "Rb2Pb(OH)6", "space_group": "R-3", "property": "Bader charges", "method": {"name": "r²SCAN, with Bader's analysis of the density", "program": "our DFT code", "known_error": "In our tests on over 100 crystals, our DFT code's and VASP's mean charges of an element differed by 0.01 e in the median, and by about 0.3 e at most, in perchlorates, where our DFT code's match a calculation with all the electrons."}, "notes": ["A Bader charge is not an oxidation state: in a salt it's usually smaller, and in an alloy it also counts how the atoms share the space.", "Our own script averages the atoms' charges, and gives any maximum of the density on a bond between two like atoms of a non-metal or metalloid to those atoms.", "The values leave out spin–orbit coupling.", "The remaining notes are on the crystal's structure and ground state.", "The gap in r²SCAN is typically 20 to 30% too narrow, by our tests."], "structure": {"cell": {"a": 6.867, "c": 12.992}, "sites": [["Rb", "6c", 0, 0, 0.2897], ["Pb", "3a", 0, 0, 0], ["O", "18f", 0.0396, 0.4597, 0.7632], ["H", "18f", 0.007, 0.5609, 0.803]], "relaxed_in": "r²SCAN", "starting_structure": "a calculated one, made by putting other elements into a structure from the Materials Project or the Crystallography Open Database and relaxing it with the learned potential PET-OMat"}, "values": {"mean_charges_e": {"Rb": 0.87, "Pb": 2.16, "O": -1.23, "H": 0.58}, "mean_basin_volumes_Å3": {"Rb": 24.6, "Pb": 14.0, "O": 16.8, "H": 2.1}}, "ground_state": {"method": "r²SCAN", "program": "our DFT code", "energy_above_hull_meV_per_atom": 0, "magnetic_order": "none"}, "run_times": {"this_property": ["Our DFT code, r²SCAN single point with Bader charges (15 atoms, 256 k-points): 22 s on 4 vCPUs (Intel Xeon)."]}}